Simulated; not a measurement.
{"series": "Al0.67Sc0.33N with 8 X on cation sites, in a cell of 48 formula units, as a film at -3% strain", "what_changes": "the element X", "about": "These values are gathered from the members' own records, and the series may have further members that aren't given here. A pair of members is compared in the methods that have both. The methods disagree on it if two put it in opposite orders, each by more than any stated margin, and it's otherwise too close to tell if one is within that margin. Signs are counted likewise. A percentage is null where the mean size is within the margin. Agreement between methods doesn't show that they're right.", "quantities": [{"quantity": "the wurtzite phase's gap, in eV", "methods_and_checks": ["DFT, from structures that the learned potential PET-MAD proposed. Each semilocal functional has its own relaxations, and any other method is a single point on those of r²SCAN+rVV10. A film is a bulk cell, strained from its own composition's stress-free wurtzite phase. The gap counts a defect's level. The nearest checks against measurements follow. The HSE06 gap, against AlScN, AlBN, AlYN and ZnMgO films: 12% off on 13 values (mark 10%); the changes are 39% off; 7 of 8 go the right way. This missed our marks."], "members": [{"member": "B", "r²SCAN+rVV10": 2.61, "r²SCAN": 2.61, "PBEsol": 2.26, "LDA": 2.23, "HSE06": 3.45}, {"member": "Y", "r²SCAN+rVV10": 3.25, "r²SCAN": 3.28, "PBEsol": 2.84, "LDA": 2.81, "HSE06": 4.11}, {"member": "La", "r²SCAN+rVV10": 2.48, "r²SCAN": 2.53, "PBEsol": 2.1, "LDA": 2.07, "HSE06": 3.25}, {"member": "Ga", "r²SCAN+rVV10": 3.9, "r²SCAN": 3.92, "PBEsol": 3.47, "LDA": 3.46, "HSE06": 4.79}], "agreement": {"margin": 0.03, "all methods": {"on_each_member's_sign": {"agree": 4, "disagree": 0}, "on_each_pair's_order": {"agree": 6, "disagree": 0}}, "r²SCAN against r²SCAN+rVV10": {"on_each_member's_sign": {"agree": 4, "disagree": 0}, "on_each_pair's_order": {"agree": 6, "disagree": 0}, "mean_difference": 0.025, "mean_absolute_difference_as_percent_of_the_mean_size": 0.8, "mean_absolute_difference_in_changes_between_members_as_percent_of_their_mean_size": 3.3}, "PBEsol against r²SCAN+rVV10": {"on_each_member's_sign": {"agree": 4, "disagree": 0}, "on_each_pair's_order": {"agree": 6, "disagree": 0}, "mean_difference": -0.392, "mean_absolute_difference_as_percent_of_the_mean_size": 12.8, "mean_absolute_difference_in_changes_between_members_as_percent_of_their_mean_size": 5.5}, "LDA against r²SCAN+rVV10": {"on_each_member's_sign": {"agree": 4, "disagree": 0}, "on_each_pair's_order": {"agree": 6, "disagree": 0}, "mean_difference": -0.417, "mean_absolute_difference_as_percent_of_the_mean_size": 13.6, "mean_absolute_difference_in_changes_between_members_as_percent_of_their_mean_size": 4.3}, "HSE06 against r²SCAN+rVV10": {"on_each_member's_sign": {"agree": 4, "disagree": 0}, "on_each_pair's_order": {"agree": 6, "disagree": 0}, "mean_difference": 0.84, "mean_absolute_difference_as_percent_of_the_mean_size": 27.5, "mean_absolute_difference_in_changes_between_members_as_percent_of_their_mean_size": 7.8}}}, {"quantity": "the barrier to uniform reversal by the layered hexagonal structure, in meV per formula unit", "methods_and_checks": ["DFT, from structures that the learned potential PET-MAD proposed. Each semilocal functional has its own relaxations, and any other method is a single point on those of r²SCAN+rVV10. A film is a bulk cell, strained from its own composition's stress-free wurtzite phase. A barrier is its top over the starting state, so it leaves out the larger climb from any lower structure on the way. Barriers have no measured values. The nearest checks against measurements follow, for r²SCAN+rVV10. The steepest slope of a uniform reversal's energy against its polarisation, in stress-free cells, against alloy films' coercive fields: 4.0 times as large on 9 values (mark 50%). This missed our marks. In clamped AlScN it's 6 times. Films switch by nuclei and moving walls. That slope's relative changes, against those of coercive fields: the changes are 39% off; 12 of 14 go the right way. This met our marks."], "members": [{"member": "B", "r²SCAN+rVV10": 291.3, "r²SCAN": 290.9, "PBEsol": 270.5, "LDA": 275.7, "HSE06": 290.3}, {"member": "Y", "r²SCAN+rVV10": 328.6, "r²SCAN": 351.0, "PBEsol": 270.3, "LDA": 255.9, "HSE06": 335.4}, {"member": "La", "r²SCAN+rVV10": 379.0, "r²SCAN": 375.3, "PBEsol": 347.5, "LDA": 351.7, "HSE06": 380.5}, {"member": "Ga", "r²SCAN+rVV10": 494.8, "r²SCAN": 497.4, "PBEsol": 455.6, "LDA": 461.3, "HSE06": 491.8}], "agreement": {"margin": 2.0, "all methods": {"on_each_member's_sign": {"agree": 4, "disagree": 0}, "on_each_pair's_order": {"agree": 5, "disagree": 1}}, "r²SCAN against r²SCAN+rVV10": {"on_each_member's_sign": {"agree": 4, "disagree": 0}, "on_each_pair's_order": {"agree": 6, "disagree": 0}, "mean_difference": 5.22, "mean_absolute_difference_as_percent_of_the_mean_size": 1.9, "mean_absolute_difference_in_changes_between_members_as_percent_of_their_mean_size": 12.3}, "PBEsol against r²SCAN+rVV10": {"on_each_member's_sign": {"agree": 4, "disagree": 0}, "on_each_pair's_order": {"agree": 5, "disagree": 0, "too_close_to_tell": 1}, "mean_difference": -37.5, "mean_absolute_difference_as_percent_of_the_mean_size": 10.0, "mean_absolute_difference_in_changes_between_members_as_percent_of_their_mean_size": 18.2}, "LDA against r²SCAN+rVV10": {"on_each_member's_sign": {"agree": 4, "disagree": 0}, "on_each_pair's_order": {"agree": 5, "disagree": 1}, "mean_difference": -37.3, "mean_absolute_difference_as_percent_of_the_mean_size": 10.0, "mean_absolute_difference_in_changes_between_members_as_percent_of_their_mean_size": 26.9}, "HSE06 against r²SCAN+rVV10": {"on_each_member's_sign": {"agree": 4, "disagree": 0}, "on_each_pair's_order": {"agree": 6, "disagree": 0}, "mean_difference": 1.07, "mean_absolute_difference_as_percent_of_the_mean_size": 0.8, "mean_absolute_difference_in_changes_between_members_as_percent_of_their_mean_size": 4.8}}}, {"quantity": "the barrier on the lowest free path found, in meV per formula unit", "methods_and_checks": ["DFT, from structures that the learned potential PET-MAD proposed. Each semilocal functional has its own relaxations, and any other method is a single point on those of r²SCAN+rVV10. A film is a bulk cell, strained from its own composition's stress-free wurtzite phase. A barrier is its top over the starting state, so it leaves out the larger climb from any lower structure on the way. On a free path the rows of atoms needn't reverse in step, so its barrier depends on the cell's size. The main method is r²SCAN+rVV10. The other methods have only the saddle that is highest in the main one. Barriers have no measured values. The nearest checks against measurements follow, for r²SCAN+rVV10. The steepest slope of a uniform reversal's energy against its polarisation, in stress-free cells, against alloy films' coercive fields: 4.0 times as large on 9 values (mark 50%). This missed our marks. In clamped AlScN it's 6 times. Films switch by nuclei and moving walls. That slope's relative changes, against those of coercive fields: the changes are 39% off; 12 of 14 go the right way. This met our marks."], "members": [{"member": "B", "note": "Its own record lists a doubt. In PET-MAD the free path passes through a structure 35 meV per formula unit below both polar states. The barrier that is given counts from the start, and the climb out of that structure is larger.", "r²SCAN+rVV10": 22.6, "r²SCAN": 18.0, "PBEsol": 23.2, "LDA": 26.7, "HSE06": 16.8}, {"member": "Y", "r²SCAN+rVV10": 57.8, "r²SCAN": 55.3, "PBEsol": 54.8, "LDA": 56.7, "HSE06": 53.5}, {"member": "La", "r²SCAN+rVV10": 40.3, "r²SCAN": 36.9, "PBEsol": 37.6, "LDA": 39.1, "HSE06": 35.7}, {"member": "Ga", "r²SCAN+rVV10": 80.2, "r²SCAN": 75.0, "PBEsol": 76.7, "LDA": 81.5, "HSE06": 73.0}], "agreement": {"margin": 2.0, "all methods": {"on_each_member's_sign": {"agree": 4, "disagree": 0}, "on_each_pair's_order": {"agree": 6, "disagree": 0}}, "r²SCAN against r²SCAN+rVV10": {"on_each_member's_sign": {"agree": 4, "disagree": 0}, "on_each_pair's_order": {"agree": 6, "disagree": 0}, "mean_difference": -3.93, "mean_absolute_difference_as_percent_of_the_mean_size": 7.8, "mean_absolute_difference_in_changes_between_members_as_percent_of_their_mean_size": 4.9}, "PBEsol against r²SCAN+rVV10": {"on_each_member's_sign": {"agree": 4, "disagree": 0}, "on_each_pair's_order": {"agree": 6, "disagree": 0}, "mean_difference": -2.15, "mean_absolute_difference_as_percent_of_the_mean_size": 4.9, "mean_absolute_difference_in_changes_between_members_as_percent_of_their_mean_size": 6.6}, "LDA against r²SCAN+rVV10": {"on_each_member's_sign": {"agree": 4, "disagree": 0}, "on_each_pair's_order": {"agree": 6, "disagree": 0}, "mean_difference": 0.775, "mean_absolute_difference_as_percent_of_the_mean_size": 3.8, "mean_absolute_difference_in_changes_between_members_as_percent_of_their_mean_size": 9.6}, "HSE06 against r²SCAN+rVV10": {"on_each_member's_sign": {"agree": 4, "disagree": 0}, "on_each_pair's_order": {"agree": 6, "disagree": 0}, "mean_difference": -5.47, "mean_absolute_difference_as_percent_of_the_mean_size": 10.9, "mean_absolute_difference_in_changes_between_members_as_percent_of_their_mean_size": 5.2}}}, {"quantity": "the polarisation that reverses by the layered hexagonal structure, in μC/cm²", "methods_and_checks": ["DFT, from structures that the learned potential PET-MAD proposed. Each semilocal functional has its own relaxations, and any other method is a single point on those of r²SCAN+rVV10. A film is a bulk cell, strained from its own composition's stress-free wurtzite phase. The nearest checks against measurements follow, for r²SCAN+rVV10. The polarisation, against the remanent one of AlScN, AlBN, AlYN, AlGdN, GaScN and ZnMgO films: 7% off on 15 values (mark 10%); the changes are 37% off; 6 of 6 go the right way. This met our marks."], "members": [{"member": "B", "r²SCAN+rVV10": 119.0, "r²SCAN": 119.2, "PBEsol": 117.8, "LDA": 119.1}, {"member": "Y", "r²SCAN+rVV10": 111.1, "r²SCAN": 111.9, "PBEsol": 109.0, "LDA": 109.0}, {"member": "La", "r²SCAN+rVV10": 112.7, "r²SCAN": 112.5, "PBEsol": 111.8, "LDA": 113.4}, {"member": "Ga", "r²SCAN+rVV10": 130.3, "r²SCAN": 130.2, "PBEsol": 129.9, "LDA": 131.7}], "agreement": {"margin": 0.3, "all methods": {"on_each_member's_sign": {"agree": 4, "disagree": 0}, "on_each_pair's_order": {"agree": 6, "disagree": 0}}, "r²SCAN against r²SCAN+rVV10": {"on_each_member's_sign": {"agree": 4, "disagree": 0}, "on_each_pair's_order": {"agree": 6, "disagree": 0}, "mean_difference": 0.175, "mean_absolute_difference_as_percent_of_the_mean_size": 0.3, "mean_absolute_difference_in_changes_between_members_as_percent_of_their_mean_size": 5.2}, "PBEsol against r²SCAN+rVV10": {"on_each_member's_sign": {"agree": 4, "disagree": 0}, "on_each_pair's_order": {"agree": 6, "disagree": 0}, "mean_difference": -1.15, "mean_absolute_difference_as_percent_of_the_mean_size": 1.0, "mean_absolute_difference_in_changes_between_members_as_percent_of_their_mean_size": 8.5}, "LDA against r²SCAN+rVV10": {"on_each_member's_sign": {"agree": 4, "disagree": 0}, "on_each_pair's_order": {"agree": 6, "disagree": 0}, "mean_difference": 0.025, "mean_absolute_difference_as_percent_of_the_mean_size": 0.9, "mean_absolute_difference_in_changes_between_members_as_percent_of_their_mean_size": 17.4}}}]}